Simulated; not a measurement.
{"formula": "C10H14B2Cl4N2O4Pt", "space_group": "P-1", "property": "effective masses", "method": {"name": "r²SCAN+rVV10 without spin–orbit coupling or phonons, as the bare bands' conductivity masses, averaged over each edge's carriers at 300 K", "program": "The DFT code and BoltzTraP2 26.3.1"}, "notes": ["A carrier's mass is the harmonic mean over directions.", "The distance to the next band is the least at one k-point, among the states within 0.1 eV of the edge.", "Spin–orbit coupling on its heavy atoms can change the masses markedly.", "Values are capped at 50 mₑ. A heavier mass is only rough, and the interpolation's noise can make it far too light.", "Coordinates of k are in the reciprocal axes of the conventional cell.", "The remaining notes are on the crystal's structure and ground state.", "In a crystal of molecules, the gap in r²SCAN+rVV10 was typically 35 to 45% narrower than by G₀W₀ in our tests.", "With spin–orbit coupling a gap in r²SCAN+rVV10 is usually too narrow, so it needn't be nearer the real one than the gap without."], "structure": {"cell": {"a": 6.846, "b": 7.847, "c": 8.264, "alpha": 70.7, "beta": 78.78, "gamma": 81.93}, "sites": [["N", "2i", 0.4266, 0.8, 0.3702], ["H", "2i", 0.0755, 0.6223, 0.1657], ["H", "2i", 0.1626, 0.6765, 0.4458], ["H", "2i", 0.1581, 0.3079, 0.039], ["H", "2i", 0.2086, 0.2295, 0.4064], ["H", "2i", 0.3067, 0.0798, 0.7027], ["H", "2i", 0.3912, 0.8579, 0.247], ["H", "2i", 0.4445, 0.4298, 0.1773], ["Pt", "1a", 0, 0, 0], ["B", "2i", 0.1854, 0.4784, 0.7963], ["C", "2i", 0.297, 0.6913, 0.4891], ["C", "2i", 0.3376, 0.6054, 0.656], ["C", "2i", 0.3493, 0.2527, 0.4333], ["C", "2i", 0.3995, 0.1696, 0.5966], ["C", "2i", 0.4815, 0.3646, 0.3067], ["O", "2i", 0.0158, 0.4567, 0.7448], ["O", "2i", 0.2404, 0.3999, 0.9552], ["Cl", "2i", 0.0302, 0.0698, 0.244], ["Cl", "2i", 0.3045, 0.8307, 0.0112]], "relaxed_in": "r²SCAN+rVV10", "starting_structure": "a measured one from the Crystallography Open Database"}, "values": {"electron_mass_mₑ": 4.0, "electron_masses_by_direction_mₑ": {"at 9° from [1−10]": 2.3, "at 10° from the normal to the ab plane": 4.2, "at 10° from [110]": 15}, "electron_density_of_states_mass_mₑ": 4.4, "effective_density_of_conduction_states_at_300_K_per_cm3": 2.3e+20, "conduction_bottom_at": "zone-boundary point k = (0.5, 0, 0.5)", "distance_to_the_next_conduction_band_eV": 0.1, "hole_mass_mₑ": 11, "hole_masses_by_direction_mₑ": {"at 2° from a": 4.4, "at 13° from c": 27, "normal to the ac plane": "over 50"}, "hole_density_of_states_mass_mₑ": 13, "effective_density_of_valence_states_at_300_K_per_cm3": 1.2e+21, "valence_top_at": "zone-boundary point k = (0.5, 0.5, 0.5)", "distance_to_the_next_valence_band_eV": 0.01}, "ground_state": {"method": "r²SCAN+rVV10", "program": "dft", "energy_above_hull_meV_per_atom": 191, "magnetic_order": "none"}, "notes_on_the_results": {"notes": ["Holes, whose edge lies at the zone-boundary point k = (0.5, 0.5, 0.5): 4.43 mₑ at 2° from a, 27.4 at 13° from c and 390 normal to the ac plane, with a harmonic mean of 11.3. Their density-of-states mass, with all bands and valleys, is 13.1 mₑ. At the edge's own wavevector, the next band lies 0.05 eV lower. Among the states within 0.1 eV of the edge, that vertical distance falls to about 0.01 eV.", "The remaining notes are on the crystal's structure and ground state.", "Its volume ends 5% smaller than in the measured structure from which it began. The calculation leaves out thermal and zero-point expansion."], "on_the_method": {"known_error": "We have no test on crystals of molecules or on bands as narrow as its electrons' and holes', whose masses depend strongly on the functional, and whose real carriers often hop as small polarons."}}, "run_times": {"this_property": ["r²SCAN+rVV10 single point with band energies, 5 runs (37 atoms, 24 k-points): from 6 s (bands at 7 k-points) to 20 s (bands at 320 k-points) on 16 vCPUs (AMD EPYC), summing to 67 s.", "BoltzTraP2, band interpolation and Boltzmann transport (37 atoms, 6 bands, 343 irreducible k-points): 6 s on 4 vCPUs (AMD EPYC).", "Together these used 18 vCPU-minutes."]}}